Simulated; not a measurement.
{"formula": "Bi12SnO20", "space_group": "I23", "property": "effective masses", "method": {"name": "r²SCAN without spin–orbit coupling or phonons, as the bare bands' conductivity masses, averaged over each edge's carriers at 300 K", "program": "The DFT code and BoltzTraP2 26.3.1", "known_error": "Without spin–orbit coupling, masses in compounds of Tl, Pb, Bi, Po or At can be far off, and in our tests on two lead chalcogenides were about four times the measured ones or more."}, "notes": ["The distance to the next band is the least at one k-point, among the states within 0.1 eV of the edge.", "Spin–orbit coupling on its heavy atoms can change the masses markedly.", "The remaining notes are on the crystal's structure and ground state.", "With spin–orbit coupling a gap in r²SCAN is usually too narrow, so it needn't be nearer the real one than the gap without."], "caution": "The crystal's structure or ground state is in some doubt; see the notes after the results.", "structure": {"cell": {"a": 10.26}, "sites": [["Bi", "24f", 0.0153, 0.1767, 0.3198], ["Sn", "2a", 0, 0, 0], ["O", "8c", 0.1888, 0.1888, 0.1888], ["O", "8c", 0.3894, 0.3894, 0.3894], ["O", "24f", 0.0119, 0.3661, 0.7455]], "relaxed_in": "r²SCAN", "starting_structure": "a calculated one from the Materials Cloud three-dimensional crystals database, as copied in the data set Massive Atomic Diversity"}, "values": {"electron_mass_mₑ": 0.72, "electron_density_of_states_mass_mₑ": 1.5, "effective_density_of_conduction_states_at_300_K_per_cm3": 4.6e+19, "conduction_bottom_at": "H", "distance_to_the_next_conduction_band_eV": 0.0, "hole_mass_mₑ": 1.4, "hole_density_of_states_mass_mₑ": 2.5, "effective_density_of_valence_states_at_300_K_per_cm3": 1e+20, "valence_top_at": "Γ", "distance_to_the_next_valence_band_eV": 0.0}, "ground_state": {"method": "r²SCAN", "program": "dft", "energy_above_hull_meV_per_atom": 16, "magnetic_order": "none"}, "notes_on_the_results": {"notes": ["Two bands meet at the conduction bottom.", "Three bands meet at the valence top.", "The remaining notes are on the crystal's structure and ground state.", "The ground state's band edges weren't searched for again with spin–orbit coupling, so its gap with that may be too wide.", "Without spin–orbit coupling, a wide gap in r²SCAN of an oxide of Bi is typically within about 10% of the measured edge of absorption."]}, "run_times": {"this_property": ["r²SCAN single point with band energies, 6 runs (33 atoms, 3×3×3 k-mesh): from 20 s (bands at 11 k-points) to 6.3 min (bands at 320 k-points) on 16 vCPUs (AMD EPYC), summing to 16 min.", "r²SCAN single point with band energies (33 atoms, 3×3×3 k-mesh, bands at 1 k-point): 16 s on 4 vCPUs (AMD EPYC).", "BoltzTraP2, band interpolation and Boltzmann transport (33 atoms, 9 bands, 268 irreducible k-points): 11 s on 4 vCPUs (AMD EPYC).", "Together these used 4.2 vCPU-hours."]}}